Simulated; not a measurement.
{"title": "B in place of Ga, by its depth in H-covered GaP(001)-2×2", "sort": "surface segregation", "process": "epitaxy on GaP from the vapour, or its doping, pretreatment or contamination", "equation": "B (deep) + Ga (shallow) → B (shallow) + Ga (deep)", "surface": "H-covered GaP(001)-2×2: rows of P dimers. One atom of each dimer bears H.", "series": [{"series": "surface segregation, as the dopant changes (its sublattice: cation sites; crystal: GaP; face: (001)-2×2; cover: H)", "what_changes": "the dopant", "here": "B"}, {"series": "surface segregation, as the crystal changes (dopant: B; its sublattice: cation sites; face: (001)-2×2; cover: H)", "what_changes": "the crystal", "here": "GaP"}], "method": {"slab": "The slab has 15 atomic layers, and was built at the bulk's r²SCAN+rVV10 lattice constants. Its lowest two layers are held, as is the underside's ending of H on three dangling bonds in four. The top's reconstruction and cover were chosen, and weren't tested against others. The dopant was relaxed from the lattice's sites. No other form, such as an interstitial, was searched for. For this record DFT relaxed all but the 28 held atoms of the slab's 136 (Ga₅₅BP₆₄H₁₆), in a periodic cell of 10.87 by 10.87 Å at 90° (1.18 nm²) that is 32.5 Å high.", "dft": "Plane-wave PAW DFT in our DFT code, with a cutoff of 510 eV (around which the plane waves fade out), a 2×2 mesh of k-points shifted from Γ by 0.5 and 0.5 of a step, Gaussian smearing of 0.02 eV and a dipole correction. Structures were converged on r²SCAN+rVV10's own forces, to 0.03 eV/Å unless a doubt says otherwise, by our optimiser, in which a learned potential only chooses the next point. Each energy is then a single point with a search for lower electronic states, magnetic ones included. The values in HSE06-D3(BJ), rev-vdW-DF2, RPBE and ωB97M-V are such single points on r²SCAN+rVV10's structures, and not those methods' own minima or saddles. RPBE has no dispersion term, so can put a state that dispersion binds, as it does a large adsorbed molecule, far too high.", "search": "Each slab was relaxed by DFT from the built lattice, with no search for rebuilt forms, so a lower form may exist."}, "known_errors": ["This sort of step missed our check against measurements. Against 6 measured segregation enthalpies on Si(001) and Ge(001), r²SCAN+rVV10 was off by 0.29 eV on average (53% of their mean size), and too low in 4. On the same structures the error was 0.30 eV (53%) in HSE06-D3(BJ), 0.26 eV (47%) in rev-vdW-DF2, 0.28 eV (51%) in RPBE. Of 9 differences over 0.3 eV between those cases, r²SCAN+rVV10 had the right sign in 8, and was off by 0.39 eV (72%) on average. The references are all one laboratory's, from growth that may not have reached equilibrium, and no compound was checked.", "On our structures, mostly of non-metals, VASP's single points repeated 133 of r²SCAN+rVV10's barriers to 0.008 eV on average (1% of their mean size), and 159 reaction energies to 0.012 eV (1%). A finer k-mesh moved such values by under 0.01 eV on average (under 1%), and by 0.17 eV at most.", "Segregation energies can depend more on the k-mesh than that average, where the dopant gives a carrier. A dopant can also give its carrier to the surface's own states, and its energy then needn't have levelled off by the deep reference's layer.", "Energies are electronic ones, extrapolated to no smearing, with no zero-point, thermal or entropy terms and no spin–orbit coupling. They hold for this slab and coverage, and the slab's size wasn't varied for this case."], "values": [{"quantity": "segregation energy to the second atomic layer", "definition": "The neutral slab's energy with the B atom there, less that with it in the tenth atomic layer, so it's negative where the shallower site is favoured. There is one B atom to 118 Å² of the face, so neither state is the dilute bulk's. Where a layer has several such sites, the lowest counts.", "eV": {"r²SCAN+rVV10": -0.12, "HSE06-D3(BJ)": -0.13, "rev-vdW-DF2": -0.13, "RPBE": -0.18, "ωB97M-V": -0.09}, "agreement": "The slab's 4 methods with dispersion agree on the sign, and span 0.04 eV, or 33% of r²SCAN+rVV10's value. RPBE, without dispersion, has the same sign as r²SCAN+rVV10."}, {"quantity": "segregation energy to the fourth atomic layer", "definition": "As for the value before, at this site.", "eV": {"r²SCAN+rVV10": -0.47, "HSE06-D3(BJ)": -0.5, "rev-vdW-DF2": -0.44, "RPBE": -0.46, "ωB97M-V": -0.49}, "agreement": "The slab's 4 methods with dispersion agree on the sign, and span 0.06 eV, or 13% of r²SCAN+rVV10's value. RPBE, without dispersion, has the same sign as r²SCAN+rVV10."}, {"quantity": "segregation energy to the sixth atomic layer", "definition": "As for the value before, at this site.", "eV": {"r²SCAN+rVV10": -0.01, "HSE06-D3(BJ)": -0.01, "rev-vdW-DF2": -0.01, "RPBE": -0.01, "ωB97M-V": -0.01}, "agreement": "The slab's 4 methods with dispersion agree on the sign, and span 0.00 eV."}, {"quantity": "segregation energy to the eighth atomic layer", "definition": "As for the value before, at this site.", "eV": {"r²SCAN+rVV10": -0.12, "HSE06-D3(BJ)": -0.14, "rev-vdW-DF2": -0.12, "RPBE": -0.11, "ωB97M-V": -0.14}, "agreement": "The slab's 4 methods with dispersion agree on the sign, and span 0.02 eV, or 17% of r²SCAN+rVV10's value. RPBE, without dispersion, has the same sign as r²SCAN+rVV10."}], "states": {"about": "All of these are r²SCAN+rVV10's, unless a key names another method. An atom's number is its place in the cell, and a bonded neighbour is any atom within about 1.3 times the sum of the covalent radii, which at a saddle can be a mere contact. Bader's charges are left out where their basins were doubtful, and on a slab with covalent bonds between like atoms, where their signs can mislead. Löwdin's are on another scale, and are too positive by the electrons that their orbitals miss, as their mean shows. A slab's gap and edges are those of the whole thin slab at its k-points, surface states and underside included, so they aren't the material's own. Those points omit Γ, so they can overstate even the slab's gap, and serve only to compare states. The dipole is the whole cell's, and is positive where its positive end is on top.", "each": [{"state": "B in the second atomic layer", "formula": "Ga₅₅BP₆₄H₁₆", "forms_relaxed_by_dft": 1, "bonded_neighbours_Å": {"B12": "P19 1.99, P1 2.05, P4 2.06, P18 2.13"}, "loewdin_charges_e": {"B12": -0.44, "mean of all atoms": 0.03}, "gap_eV": {"r²SCAN+rVV10": 1.86, "HSE06-D3(BJ)": 2.41}, "band_edges_from_the_vacuum_eV": {"r²SCAN+rVV10": {"highest_filled": -5.15, "lowest_empty": -3.29}, "HSE06-D3(BJ)": {"highest_filled": -5.43, "lowest_empty": -3.02}}, "dipole_e_Å": -0.25, "positions_Å": "P1 3.92 2.05 25.66; P4 6.14 4.48 25.43; B12 5.24 2.95 24.38; P18 6.65 1.60 23.54; P19 4.22 4.00 23.03"}, {"state": "B in the fourth atomic layer", "formula": "Ga₅₅BP₆₄H₁₆", "forms_relaxed_by_dft": 2, "bonded_neighbours_Å": {"B30": "P19 2.02, P22 2.02, P36 2.04, P37 2.05"}, "loewdin_charges_e": {"B30": -0.42, "mean of all atoms": 0.03}, "gap_eV": {"r²SCAN+rVV10": 1.92, "HSE06-D3(BJ)": 2.43}, "band_edges_from_the_vacuum_eV": {"r²SCAN+rVV10": {"highest_filled": -5.13, "lowest_empty": -3.21}, "HSE06-D3(BJ)": {"highest_filled": -5.41, "lowest_empty": -2.98}}, "dipole_e_Å": -0.23, "positions_Å": "P19 4.29 4.29 22.81; P22 6.67 6.67 22.81; B30 5.48 5.47 21.69; P36 6.71 4.24 20.62; P37 4.24 6.71 20.63"}, {"state": "B in the sixth atomic layer", "formula": "Ga₅₅BP₆₄H₁₆", "forms_relaxed_by_dft": 1, "bonded_neighbours_Å": {"B44": "P50 2.05, P36 2.06, P33 2.06, P51 2.08"}, "loewdin_charges_e": {"B44": -0.4, "mean of all atoms": 0.03}, "gap_eV": {"r²SCAN+rVV10": 1.98, "HSE06-D3(BJ)": 2.48}, "band_edges_from_the_vacuum_eV": {"r²SCAN+rVV10": {"highest_filled": -5.14, "lowest_empty": -3.16}, "HSE06-D3(BJ)": {"highest_filled": -5.42, "lowest_empty": -2.94}}, "dipole_e_Å": -0.24, "positions_Å": "P33 4.33 1.52 20.30; P36 6.72 3.91 20.28; B44 5.51 2.72 19.10; P50 6.67 1.56 17.88; P51 4.29 3.95 17.96"}, {"state": "B in the eighth atomic layer", "formula": "Ga₅₅BP₆₄H₁₆", "forms_relaxed_by_dft": 2, "bonded_neighbours_Å": {"B60": "P52 2.05, P50 2.06, P68 2.06, P66 2.06"}, "loewdin_charges_e": {"B60": -0.4, "mean of all atoms": 0.03}, "gap_eV": {"r²SCAN+rVV10": 2.0, "HSE06-D3(BJ)": 2.51}, "band_edges_from_the_vacuum_eV": {"r²SCAN+rVV10": {"highest_filled": -5.15, "lowest_empty": -3.14}, "HSE06-D3(BJ)": {"highest_filled": -5.43, "lowest_empty": -2.91}}, "dipole_e_Å": -0.24, "positions_Å": "P50 7.00 1.56 17.53; P52 9.39 3.95 17.53; B60 8.20 2.76 16.36; P66 9.40 1.56 15.20; P68 6.99 3.96 15.20"}, {"state": "B in the tenth atomic layer", "formula": "Ga₅₅BP₆₄H₁₆", "forms_relaxed_by_dft": 1, "bonded_neighbours_Å": {"B76": "P83 2.06, P68 2.06, P65 2.07, P82 2.07"}, "loewdin_charges_e": {"B76": -0.39, "mean of all atoms": 0.03}, "gap_eV": {"r²SCAN+rVV10": 2.02, "HSE06-D3(BJ)": 2.52}, "band_edges_from_the_vacuum_eV": {"r²SCAN+rVV10": {"highest_filled": -5.14, "lowest_empty": -3.12}, "HSE06-D3(BJ)": {"highest_filled": -5.42, "lowest_empty": -2.9}}, "dipole_e_Å": -0.24, "positions_Å": "P65 4.27 1.58 14.86; P68 6.66 3.96 14.86; B76 5.47 2.76 13.67; P82 6.67 1.56 12.48; P83 4.29 3.97 12.49"}]}, "run_times": ["r²SCAN+rVV10 relaxation in our DFT code, with the learned potential PET-MAD choosing the steps, 7 runs (136 atoms): 101 to 278 s each on 16 vCPUs (AMD EPYC, Intel Xeon).", "r²SCAN+rVV10 single point in our DFT code, with a search for lower electronic states, 7 runs (136 atoms): 172 to 389 s each on 16 vCPUs (AMD EPYC, AMD EPYC 9755, Intel Xeon, Intel Xeon 6975P-C).", "rev-vdW-DF2 single point in our DFT code, with a search for lower electronic states, 5 runs (136 atoms): 120 to 207 s each on 16 vCPUs (AMD EPYC, AMD EPYC 9755, Intel Xeon, Intel Xeon 6975P-C).", "RPBE single point in our DFT code, with a search for lower electronic states, 5 runs (136 atoms): 123 to 239 s each on 16 vCPUs (AMD EPYC, AMD EPYC 9755, Intel Xeon).", "HSE06-D3(BJ) single point in our DFT code, with a search for lower electronic states, 2 runs (136 atoms): 27 s each on one H100.", "ωB97M-V single point in our DFT code, with a search for lower electronic states, 5 runs (136 atoms): 75 to 90 s each on one H100.", "HSE06-D3(BJ) single point in our DFT code, with a search for lower electronic states, 3 runs (136 atoms): 1,067 to 1,557 s each on 16 vCPUs (AMD EPYC, AMD EPYC 9755).", "a run of our DFT code that needed more memory, 2 runs (136 atoms): 1,200 to 3,418 s each on 16 vCPUs (AMD EPYC, Intel Xeon)."]}